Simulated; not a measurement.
{"formula": "Ba2RhCuSb2", "space_group": "P-6m2", "property": "plasma frequency and Fermi velocity", "method": {"name": "r²SCAN+rVV10", "program": "The DFT code and BoltzTraP2 26.3.1", "known_error": "In our tests on 28 metals, its plasma frequencies missed the measured ones by 13% in the median and were mostly too high, most of all in the magnets Fe and FeSn, at 1.7 and 2.6 times the measured."}, "notes": ["BoltzTraP2 interpolated the bands from 264 irreducible k-points. The sums over the Fermi surface are at 300 K, without spin–orbit coupling. The plasma frequency is Drude's, unscreened. All electrons are taken to have one mean free path λ, which isn't calculated. Correlations that make electrons heavier are left out."], "values": {"plasma_frequency_eV": 3.68, "rms_fermi_velocity_1e5_m_per_s": 4.86, "resistivity_times_mean_free_path_1e-16_ohm_m2": 19.7, "lowest_plasma_frequency_eV": 0.45, "highest_plasma_frequency_eV": 4.49, "resistivity_times_mean_free_path_along_best_axis_1e-16_ohm_m2": 13.3, "resistivity_times_mean_free_path_along_worst_axis_1e-16_ohm_m2": 764}, "structure": {"cell": {"a": 4.503, "c": 9.841}, "sites": [["Ba", "2g", 0, 0, 0.2484], ["Rh", "1c", "1/3", "2/3", 0], ["Cu", "1f", "2/3", "1/3", 0.5], ["Sb", "1d", "1/3", "2/3", 0.5], ["Sb", "1e", "2/3", "1/3", 0]], "relaxed_in": "r²SCAN+rVV10", "starting_structure": "a calculated one from the Open Quantum Materials Database"}, "ground_state": {"method": "r²SCAN+rVV10", "program": "dft", "energy_above_hull_meV_per_atom": 83, "magnetic_order": "none"}, "notes_on_the_results": {"notes": ["The plasma frequency is 4.49 eV in the ab plane and 0.45 along c, with a root mean square of 3.68. On their own k-mesh, these sums have 0.63 states per eV and atom at the Fermi level.", "The resistivity times λ is 13.3 × 10⁻¹⁶ Ω m² in the ab plane and 764 along c, with a harmonic mean of 19.7."]}, "run_times": {"this_property": ["r²SCAN+rVV10 single point with band energies, 2 runs (6 atoms, 324 k-points): 19 s (bands at 42 k-points) and 25 s (bands at 108 k-points) on 4 vCPUs (AMD EPYC).", "r²SCAN+rVV10 single point with band energies, 3 runs (6 atoms, 324 k-points): from 11 s (bands at 264 k-points) to 17 s (bands at 320 k-points) on 16 vCPUs (AMD EPYC), summing to 42 s.", "BoltzTraP2, band interpolation and Boltzmann transport, 3 runs (6 atoms, 5 bands): from 3 s (108 irreducible k-points) to 6 s (264 irreducible k-points) on 4 vCPUs (AMD EPYC), summing to 14 s.", "Together these used 15 vCPU-minutes."]}}